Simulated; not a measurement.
{"formula": "YMo2SbO9", "space_group": "C2/c", "property": "doping limits", "method": {"name": "r²SCAN supercells of the charged native defects, at one k-point, corrected for their size, and set against HSE06's band edges", "program": "VASP 6.6.1, with our DFT code for the band edges and the permittivity, and pydefect 0.10.1 for the correction", "known_error": "Where two crystals' limits differed by 0.75 eV or more, the one with the lower value had reached the higher measured carrier density in 26 of 26 p-type pairs, mostly against three oxides, and 36 of 47 n-type ones, and in wide gaps the limits can be too hopeful by 0.7 eV or more."}, "notes": ["The limits are from vacancies of Y, Mo, Sb and O; the vacancy of a whole MoO₄ ion; interstitial Y, Mo, Sb and O; the antisites O on Y, O on Sb, O on Mo, Y on O, Sb on O, Sb on Y, Mo on O, Mo on Y, Mo on Sb, Y on Mo and Sb on Mo. Of the sites of O, only three were calculated. Net charges are in brackets, with any spin. With its electrons paired, each is taken at its usual charges, or, if it has none, at growing charges of both signs, up to one that is too great for it, and beyond 4 only as far as its ions' full charges lead. Unpaired electrons are tried where one of those states has a level for them. A listed state needn't be the defect's stable one anywhere in the gap, and at a high charge may include carriers that the host traps beside it. No molecular ion was calculated as an interstitial. The supercell has 52 atoms, and its images lie 9.6 Å apart. There, at one mean-value k-point, away from Γ, VASP relaxed 191 defect structures with PBEsol, and then, with r²SCAN, each defect's best at each charge that it held. A relaxation stops, often at its first step in the second functional, once it is predicted to gain under 4 meV more in the first or 8 meV in the second, and that gain is counted. One that runs out of steps may have up to 50 meV left. The size correction (after Kumagai and Oba) uses a static permittivity of 9.2 to 13.6 by axis.", "A limit is the Fermi level at which the first of these native defects costs nothing, and says nothing of whether a dopant dissolves or is shallow.", "The remaining notes are on the crystal's structure and ground state.", "In a wide-gap oxide of Ti, V, Nb, Ta, Mo or W, the gap in r²SCAN is typically 0 to 15% below the measured edge of absorption, by our tests."], "structure": {"cell": {"a": 12.914, "b": 14.119, "c": 10.712, "beta": 123.86}, "sites": [["Y", "4e", 0, 0.1258, 0.25], ["Y", "4e", 0, 0.6714, 0.25], ["Mo", "8f", 0.1533, 0.1067, 0.0267], ["Mo", "8f", 0.2464, 0.1879, 0.6957], ["Sb", "8f", 0.135, 0.4822, 0.5343], ["O", "8f", 0.0182, 0.4416, 0.6011], ["O", "8f", 0.0806, 0.0147, 0.899], ["O", "8f", 0.0831, 0.2141, 0.9341], ["O", "8f", 0.1176, 0.263, 0.2729], ["O", "8f", 0.1343, 0.0883, 0.176], ["O", "8f", 0.1402, 0.1648, 0.5046], ["O", "8f", 0.1791, 0.269, 0.7549], ["O", "8f", 0.1876, 0.4085, 0.9231], ["O", "8f", 0.2133, 0.4232, 0.2013]], "relaxed_in": "r²SCAN", "starting_structure": "a calculated one from the Materials Project"}, "values": {"host_band_gap_eV": 4.23, "p_type_limit_above_valence_band_eV": null, "n_type_limit_below_conduction_band_eV": null, "growth_for_these_limits": "the best for each doping"}, "ground_state": {"method": "r²SCAN", "program": "our DFT code", "energy_above_hull_meV_per_atom": 0, "magnetic_order": "none"}, "notes_on_the_results": {"notes": ["Aligned by the mean electrostatic potential, HSE06's valence-band top lies 0.44 eV below r²SCAN's, and its conduction-band bottom 0.36 eV above r²SCAN's, whose gap is 3.43 eV with the supercell's settings. These values leave out spin–orbit coupling, which hardly changes the ground state's gap. HSE06 can make a gap this wide too narrow, and both limits too hopeful. In our tests the limits were up to 0.7 eV too hopeful in main-group oxides and nitrides, and the gaps fell shortest in salts, while those of titanates and a tantalate were about right. The chemical potentials are bounded by the crystal's competing phases, calculated in our DFT code with r²SCAN at 0 K, and by O₂ at 1000 K and 1 bar, with free energies from CODATA and the NIST-JANAF tables. Any lower form of its own formula is ignored.", "p-type limit: not settled, since the whole cell rearranged around one form of Sb on O (5+) and Mo on Sb (3+), which might pin first. The structures that did settle put it at 1.31 eV or more, counted from the valence-band top into the gap. With the Fermi level at that value, the MoO₄ vacancy (2+) costs nothing. This is with chemical potentials, counted from the elements at 0 K, of −8.22 eV for Y, −3.41 eV for Mo, −1.21 eV for Sb and −1.64 eV for O, in equilibrium with solid Y₂Mo₃O₁₂ (structure by analogy), solid SbO₂ from the Materials Project, solid Mo₁₀Sb₂O₃₁ from the Materials Project and solid Y₂Mo₄O₁₅ from the Materials Project. The limit depends on how stable solid Y₂Mo₃O₁₂ really is, for which only a predicted structure was used.", "In that growth, with the Fermi level at the valence-band top, the formation energies, in the order in which the donors would pin it, are −2.62 eV for the MoO₄ vacancy (2+), −2.40 eV for the O vacancy (2+), −2.66 eV for interstitial Sb (3+), −1.71 eV for Sb on Y (2+), −2.51 eV for Mo on Y (3+), −3.70 eV for Sb on O (5+), −2.18 eV for interstitial Y (3+), −2.73 eV for Sb on O (4+, spin 1/2), −3.08 eV for interstitial Sb (5+), −1.14 eV for Mo on Y (2+, spin 1/2), −2.48 eV for Y on O (5+), −0.86 eV for interstitial Sb (2+, spin 1/2), −2.31 eV for Mo on O (6+), −0.94 eV for Sb on O (3+), −1.26 eV for Y on O (4+, spin 1/2), −1.54 eV for Mo on O (5+, spin 1/2), −0.18 eV for Sb on Y (+, spin 1/2), −0.08 eV for the O vacancy (+, spin 1/2), −0.17 eV for Y on O (3+), −0.18 eV for Mo on O (4+, spin 1), −0.03 eV for interstitial Y (2+, spin 1/2), 1.32 eV for Mo on O (3+, spin 1/2), 0.98 eV for Sb on O (2+, spin 1/2), 2.85 eV for Mo on O (2+, spin 1), 2.95 eV for Sb on O (+), 7.86 eV for O on Mo (2+), 5.30 eV for Mo on O (+, spin 1/2), 6.24 eV for Y on O (+, spin 1) and 7.65 eV for O on Mo (+, spin 1/2). Where a defect costs more at a greater charge, by these energies it never takes that charge with the Fermi level in the gap. For interstitial Mo (6+), O on Y (+), O on Y (3+), O on Sb (+), O on Sb (3+), a lower form of O on Mo (2+), O on Mo (4+), O on Mo (3+), a lower form of Y on O (5+), Y on O (2+), a lower form of Y on O (4+, spin 1/2), a lower form of Mo on O (4+, spin 1), Mo on O (8+) and Mo on O (7+) there is only a rough estimate from PBEsol, by which each would pin the Fermi level later. Around the MoO₄ vacancy (2+), its 2 nearest Sb (at first 3.54 to 4.12 Å away) move about 0.05 Å inwards, its 4 nearest Y (at first 3.84 to 4.05 Å away) move about 0.2 Å outwards, and its nearest Mo (at first 3.90 Å away) moves about 0.3 Å inwards, counted from where the ion's middle was.", "n-type limit: not settled, since the whole cell rearranged around O on Sb (5−), which might pin first. The structures that did settle put it at 0.63 eV or more, counted from the conduction-band bottom into the gap. With the Fermi level at that value, interstitial O (2−) costs nothing. This is with chemical potentials, counted from the elements at 0 K, of −6.75 eV for Y, −1.69 eV for Mo, −0.04 eV for Sb and −2.32 eV for O, in equilibrium with solid Y₂Mo₃O₁₂ (structure by analogy), solid MoO₂ from the Materials Project and solid Y₃Sb₅O₁₂ from the Materials Project. The limit depends on how stable solid Y₂Mo₃O₁₂ really is, for which only a predicted structure was used.", "In that growth, with the Fermi level at the conduction-band bottom, the formation energies, in the order in which the acceptors would pin it, are −1.27 eV for interstitial O (2−), −1.28 eV for the Sb vacancy (3−), −1.23 eV for Sb on Mo (3−), −1.04 eV for the Y vacancy (3−), −1.22 eV for O on Y (5−), 0.03 eV for Sb on Mo (2−, spin 1/2), 0.14 eV for Y on Mo (3−), 0.97 eV for the Sb vacancy (2−, spin 1/2), 1.68 eV for Sb on O (3−), 1.73 eV for O on Sb (3−), 0.61 eV for Sb on Mo (−), 3.65 eV for O on Mo (6−), 1.37 eV for Sb on O (2−, spin 1/2), 4.18 eV for O on Mo (5−, spin 1/2), 2.21 eV for Y on Mo (2−, spin 1/2), 3.76 eV for O on Y (3−), 5.05 eV for Mo on O (4−), 5.48 eV for O on Mo (4−), 1.39 eV for interstitial O (−, spin 1/2), 4.71 eV for Mo on O (3−, spin 1/2), 3.57 eV for O on Sb (2−, spin 1/2), 1.84 eV for Sb on O (−), 6.82 eV for Y on O (3−, spin 1), 6.94 eV for O on Mo (3−, spin 1/2), 4.96 eV for Mo on O (2−, spin 1), 5.66 eV for O on Y (2−, spin 1/2), 7.81 eV for Y on O (2−, spin 1/2), 8.07 eV for O on Mo (2−), 5.61 eV for Mo on O (−, spin 1/2), 6.17 eV for O on Sb (−), 7.61 eV for Y on O (−), 8.74 eV for O on Y (−) and 9.48 eV for O on Mo (−, spin 1/2). Where a defect costs more at a greater charge, by these energies it never takes that charge with the Fermi level in the gap. For the Mo vacancy (6−), a lower form of O on Y (−), O on Y (4−), a lower form of O on Mo (6−), O on Mo (8−), a lower form of Y on O (−), a lower form of Y on O (3−, spin 1) and a lower form of Mo on O (4−) there is only a rough estimate from PBEsol, by which each would pin the Fermi level later. Interstitial O (2−) has 2 Sb at 2.02 Å.", "Interstitial Sb (6+) and interstitial Sb (4+) are left out, since each doesn't hold that charge here, and takes electrons from the valence band or from distant atoms. Whether a defect holds a charge was tested only in PBEsol or r²SCAN, so a state that is left out might be held with the Fermi level between r²SCAN's band edge and HSE06's. A hole or an electron in a wide orbital that is made of a band's own states is taken to move with that band's edge from r²SCAN to HSE06. The formation energies above include that change, which is 0.71 eV for Y on O (2−, spin 1/2)."]}, "run_times": {"this_property": ["Our DFT code, r²SCAN single point (52 atoms, 18 k-points): 14 s on 16 vCPUs (AMD EPYC).", "Our DFT code, HSE06 single point with band energies (52 atoms, 8 k-points, bands at 2 k-points): 4.5 min on 32 vCPUs (AMD EPYC).", "Our DFT code, r²SCAN single point with band energies (52 atoms, 3×3×3 k-mesh, bands at 4 k-points): 19 s on 16 vCPUs (AMD EPYC).", "Our DFT code, r²SCAN DFPT Γ-point phonons, permittivity and Born charges with their ground state (52 atoms, 18 k-points, further k-points of its own for the field's response): 5.3 min on 16 vCPUs (AMD EPYC).", "pydefect, finite-size charge corrections, 259 runs: 1 to 3 s each on 4 vCPUs, summing to 8.7 min.", "Its runs, timed or not, include those on the perfect crystal, and any on an element, but not those behind its hull of competing phases."]}}